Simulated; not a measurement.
{"material": "amorphous Al₂SiO₅", "defect": "N in place of O", "method": "These results are calculated by density functional theory, in the hybrid HSE06 unless a key names another functional. The film is modelled by 6 periodic cells, with no surface, which were chosen from 8 for a low energy, a wide gap and few dangling bonds. First the learned potential PET-MAD-S 1.6 quenched them from the melt at about 70 K/ps, with springs to keep hot anions from pairing. r²SCAN then aged each by keeping whichever of over 100 local disturbances lowered it, and r²SCAN+rVV10 relaxed it to zero stress. Plain r²SCAN then relaxed its atoms once more. Each site is a random O atom of a cell. The film only relaxes about the defect, and isn't melted or annealed with it, so an impurity that was there during growth may be bonded otherwise. Our plane-wave PAW DFT code relaxed each charge at fixed volume and spin, first in r²SCAN (500 eV) from distorted starts and from the neighbouring charges' structures, and then in HSE06 (450 eV) from the best of those, at the k-point (¼, ¼, ¼), with Γ too for the band edges. Spin–orbit coupling and zero-point motion are left out. Charged cells have Kumagai and Oba's correction, and vertical levels that of Gake et al., both in our own code, with the film's dielectric constants from perturbation theory in r²SCAN, at Γ in one to three of its cells.", "known_error": "In our tests, mostly on vacancies, H and main-group guests in oxides and nitrides, a site's thermodynamic level in HSE06 moved by 0.05 eV in VASP at the same structures (root mean square), by 0.2 in a cell four times as large, and by 0.2 with 60% more starts, which moved a mean of six sites by 0.1. Most hardly moved, and a few by 1 eV or more. Those starts moved HSE06's vertical levels by 0.4 eV, and formation energies in both HSE06 and r²SCAN by 0.2, apart from two sites in Si₃N₄. Where we compared them, HSE06's gaps of such cells lay from about 1.5 eV under measured ones (SiO₂ and AlN) to about 1 over (Nb₂O₅), so whether a level near an edge is in a real film's gap isn't settled.", "check_against_measurements": "In HSE06, eleven vertical levels in amorphous oxides were 0.9 eV from measured absorption, photoemission and detrapping energies (root mean square), which misses our bar of 0.6, though an absorption also has the attraction that these leave out. The error in a change was 1.2 eV, against 2.1 for predicting none. HSE06's thermodynamic levels in two silicate glasses failed against redox potentials in melts: under 80% of pairs were in order, and changes were worse than predicting none. A melt compensates each charge and these cells don't, and the errors follow the defect's charge, by about 1 eV for each unit.", "warnings": ["Some of these results are doubtful; see the notes after them."], "definitions": "A level is the Fermi level at which two relaxed charges are equal in energy, whatever barrier lies between them. A vertical level keeps the atoms of its first charge, and has no attraction between electron and hole. Each method's edges are its own highest filled and lowest empty levels of the same cell with nothing added. They can be tail states, and they and the film's own traps can lie on the miscoordinated atoms that a fast quench leaves. U is the level at which a charge gains an electron less that at which it loses one. It is given only at sites where every carrier is on or beside the defect, so its mean needn't be the difference of the mean levels. A carrier counts as spread if under about half of it lies in a sphere of 15 atoms' volume. So small a cell can't hold a shallow, hydrogen-like state. A state with no unpaired electron is spin-restricted. Each method has its own state of each charge, which is the lowest that it found, except that one with a spread carrier has to be 0.7 eV lower to count, and one with a carrier trapped elsewhere 0.5 eV. Charges that weren't tried can be lower, as the film itself can trap further carriers. A bond is any contact within 0.45 Å of the covalent radii's sum that no third atom bridges at over 80°. Formation energies have the Fermi level at the method's own valence edge, and exchange atoms with N₂ molecules and O₂ molecules. They leave out what the glass itself gained, where undoing the defect shows a gain. An atom's spin or share is that in its Voronoi cell.", "charges_tried": ["+1", "0", "−1"], "site": "4 of 6", "place_angstrom": [6.45, 0.58, 10.73], "bonds_of_the_O_that_was_there_in_r2scan": "Si at 1.70, Si at 1.82, Al at 1.88 Å", "the_host_cells_atoms_by_number_of_bonds_in_r2scan": {"Al": {"4": 18, "5": 10}, "O": {"2": 32, "3": 38}, "Si": {"4": 14}}, "structure_before_relaxing_made_from_the_r2scan_host": {"lattice_angstrom": [[10.926, -0.213, -0.21], [-0.213, 11.129, -0.059], [-0.21, -0.06, 11.373]], "positions_angstrom": {"Al1": [10.0, 1.47, 10.23], "Al2": [3.69, 10.87, 7.32], "Al3": [9.95, 1.62, 2.02], "Al4": [9.82, 5.96, 1.42], "Al5": [5.88, 5.99, 9.34], "Al6": [1.77, 3.12, 2.97], "Al7": [2.98, 7.51, 5.76], "Al8": [1.18, 3.18, 8.48], "Al9": [6.6, 6.09, 1.2], "Al10": [0.77, 9.32, 4.86], "Al11": [3.62, 2.87, 5.67], "Al12": [2.98, 0.71, 4.6], "Al13": [1.22, 1.07, 0.78], "Al14": [10.4, 7.32, 9.22], "Al15": [5.35, 3.77, 0.96], "Al16": [4.93, 5.33, 3.99], "Al17": [-0.33, 4.64, 10.4], "Al18": [6.81, 1.08, 1.18], "Al19": [8.68, 5.69, 7.91], "Al20": [7.74, 8.17, 2.34], "Al21": [1.74, 6.27, 3.67], "Al22": [2.37, 0.58, 9.77], "Al23": [8.44, 3.48, 0.31], "Al24": [7.26, 8.4, 8.08], "Al25": [7.61, 3.24, 8.7], "Al26": [5.52, 8.25, 11.41], "Al27": [3.51, 3.66, 9.93], "Al28": [5.66, 2.2, 3.63], "O29": [5.34, 9.38, 4.23], "O30": [8.39, 2.62, 10.13], "O31": [2.82, 9.08, 6.75], "O32": [9.15, 1.38, 6.06], "O33": [2.52, 2.31, 9.28], "O34": [1.54, 7.72, 4.74], "O35": [0.38, 2.98, 6.96], "O36": [2.25, 2.08, 1.72], "O37": [2.45, 2.41, 4.42], "O38": [8.39, 6.2, 6.28], "O39": [10.24, 5.56, 8.85], "O40": [7.21, 1.9, 4.26], "O41": [5.42, 5.12, 2.27], "O42": [2.62, 6.77, 0.73], "O43": [5.22, 10.34, 6.67], "O44": [9.47, 3.7, 5.05], "O45": [3.12, 6.6, 7.2], "O46": [8.81, 3.63, 7.47], "O47": [6.91, 8.36, 6.22], "O48": [1.99, 10.75, 8.23], "O49": [2.98, 0.13, 0.08], "O50": [5.92, 7.44, 8.49], "O51": [1.88, 10.49, 4.3], "O52": [1.28, 4.69, 0.01], "O53": [6.09, 6.08, 5.01], "O54": [2.08, 4.69, 8.91], "O55": [3.59, 1.15, 6.25], "O56": [0.25, 9.55, 6.5], "O57": [8.29, 6.78, 1.36], "O58": [5.67, 6.51, 10.99], "O59": [0.54, 6.9, 2.2], "O60": [9.47, 4.91, 2.76], "O61": [1.68, 9.13, 0.89], "O62": [0.85, 8.37, 8.78], "O63": [3.99, 8.98, 11.11], "O64": [0.04, 0.26, 2.01], "O65": [6.2, 10.88, 2.12], "O66": [6.89, 9.19, 10.92], "O67": [9.0, 0.02, 10.45], "O68": [-0.01, 2.99, 3.23], "O69": [3.73, 9.89, 2.17], "O70": [4.34, 0.44, 9.05], "O71": [3.47, 6.31, 4.38], "O72": [5.65, 2.29, 1.85], "O73": [9.34, 0.54, 3.49], "O74": [4.63, 0.71, 3.82], "O75": [8.29, 2.04, 1.42], "O76": [9.64, 4.75, 0.12], "O77": [10.66, 2.08, 0.48], "O78": [7.29, 4.99, 8.88], "O79": [7.94, 7.64, 3.97], "O80": [6.95, 4.37, 0.49], "O81": [-0.22, 7.35, 11.19], "O82": [8.76, 7.52, 8.55], "O83": [-0.18, 3.1, 9.56], "O84": [0.68, 0.74, 10.4], "O85": [4.88, 2.62, 10.56], "O86": [8.56, 9.61, 1.85], "O87": [3.31, 4.0, 6.83], "O88": [7.45, 10.6, 5.13], "O89": [3.81, 4.4, 0.23], "O90": [4.84, 3.52, 4.49], "O91": [6.32, 2.11, 8.43], "O92": [10.36, 9.16, 3.6], "O93": [4.47, 4.92, 8.95], "O94": [2.35, 4.79, 2.47], "O95": [0.8, 5.05, 4.48], "O96": [7.27, 10.08, 8.53], "O97": [6.11, 7.85, 1.74], "Si98": [10.36, 4.15, 3.81], "Si99": [7.41, 10.44, 10.08], "Si100": [6.18, 9.73, 5.6], "Si101": [4.96, 10.42, 3.03], "Si102": [5.49, 1.43, 9.61], "Si103": [7.39, 6.96, 5.29], "Si104": [1.37, 9.35, 7.61], "Si105": [8.31, 0.87, 4.78], "Si106": [9.75, 2.86, 6.38], "Si107": [3.23, 5.19, 7.86], "Si108": [9.76, 10.24, 2.66], "Si109": [2.5, 5.15, 0.87], "Si110": [3.16, 9.81, 0.66], "Si111": [1.21, 7.61, 0.85], "N112": [6.45, 0.58, 10.73]}}, "gap_in_hse06_ev": 5.76, "gap_in_r2scan_ev": 4.61, "levels": [{"charges": "+1/0", "above_valence_edge_in_hse06_ev": 0.77, "below_conduction_edge_in_hse06_ev": 4.99, "above_valence_edge_in_r2scan_ev": -0.32}, {"charges": "0/−1", "above_valence_edge_in_hse06_ev": 1.79, "below_conduction_edge_in_hse06_ev": 3.96, "above_valence_edge_in_r2scan_ev": 1.07}], "vertical_levels": [{"from_charge": "+1", "to_charge": "0", "above_valence_edge_in_hse06_ev": 5.69, "below_conduction_edge_in_hse06_ev": 0.07}, {"from_charge": "0", "to_charge": "−1", "above_valence_edge_in_hse06_ev": 3.26, "below_conduction_edge_in_hse06_ev": 2.49}, {"from_charge": "−1", "to_charge": "0", "above_valence_edge_in_hse06_ev": 0.49, "below_conduction_edge_in_hse06_ev": 5.27}], "u_by_charge_in_hse06_ev": {"0": 1.02}, "states_in_hse06": [{"charge": "+1", "unpaired_electrons": 0, "carriers": "on or beside the defect", "lowest_of_the_charges_tried_at_fermi_levels": "below 0.77 eV", "formation_energy_in_hse06_ev": 3.74, "formation_energy_in_r2scan_ev": 4.69, "correction_included_in_hse06_ev": 0.25, "bonds_of_the_added_N": "O at 1.52, Si at 1.80, Si at 1.91, Al at 2.08 Å", "new_bonds_between_anions": ["O30–N112 at 1.52 Å"], "other_minima": [{"uncorrected_energy_over_this_in_hse06_ev": 0.17, "unpaired_electrons": 2, "carriers": "some trapped elsewhere in the film"}, {"uncorrected_energy_over_this_in_hse06_ev": 0.41, "unpaired_electrons": 2, "carriers": "some trapped elsewhere in the film"}], "unpaired_electrons_tried_in_either_method": [0, 2], "starts": {"HSE06": 3, "r²SCAN": 13}, "largest_force_ev_per_angstrom": 0.029, "relaxed_positions_of_atoms_that_moved_over_0.15_angstrom": {"Al1": [10.33, 1.28, 10.26], "Al4": [9.84, 5.9, 1.26], "Al13": [1.39, 0.98, 0.91], "Al22": [2.56, 0.54, 9.83], "Al25": [7.42, 3.29, 8.54], "Al26": [5.61, 8.4, 11.39], "O30": [7.75, 2.34, 10.19], "O45": [2.95, 6.56, 7.19], "O49": [3.14, 0.13, 0.19], "O58": [5.75, 6.65, 10.96], "O60": [9.5, 4.77, 2.55], "O66": [6.72, 9.66, 10.9], "O67": [9.2, 0.01, 10.26], "O76": [9.52, 4.64, -0.07], "O84": [0.91, 0.62, 10.51], "O91": [6.06, 2.32, 8.17], "O92": [10.31, 9.22, 3.74], "O93": [4.38, 5.04, 9.0], "O96": [7.42, 10.09, 8.42], "Si99": [7.52, 10.63, 9.92], "Si102": [5.45, 1.61, 9.47], "N112": [6.87, 1.13, 10.47]}}, {"charge": "0", "unpaired_electrons": 1, "carriers": "on or beside the defect", "lowest_of_the_charges_tried_at_fermi_levels": "above 0.77 eV and below 1.79 eV", "formation_energy_in_hse06_ev": 4.51, "formation_energy_in_r2scan_ev": 4.37, "bonds_of_the_added_N": "Si at 1.77, Si at 1.82, Al at 1.94 Å", "atoms_with_most_spin": [{"atom": "N112", "spin": 0.81}], "unpaired_electrons_tried_in_either_method": [1], "starts": {"HSE06": 2, "r²SCAN": 12}, "largest_force_ev_per_angstrom": 0.014}, {"charge": "−1", "unpaired_electrons": 0, "lowest_of_the_charges_tried_at_fermi_levels": "above 1.79 eV", "formation_energy_in_hse06_ev": 6.3, "formation_energy_in_r2scan_ev": 5.44, "correction_included_in_hse06_ev": 0.26, "bonds_of_the_added_N": "Si at 1.68, Si at 1.75, Al at 1.82 Å", "unpaired_electrons_tried_in_either_method": [0], "starts": {"HSE06": 1, "r²SCAN": 6}, "largest_force_ev_per_angstrom": 0.033, "relaxed_positions_of_atoms_that_moved_over_0.15_angstrom": {"O65": [6.27, 10.94, 2.26], "O66": [6.99, 9.1, 10.81]}}], "notes_on_the_results": {"warnings": ["HSE06 often shares a hole between two O in silica, as at five of our six sites of Al there, where spin resonance finds it on one."]}}